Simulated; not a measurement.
{"formula": "BaUO2(PO4)F", "space_group": "P2_1/c", "property": "relaxed structure and formation energy", "method": {"name": "r²SCAN", "program": "dft", "known_error": "On compounds of Pa to Cm in our tests, with or without rVV10, it missed over 50 measured formation enthalpies by 0.07 to 0.08 eV per atom and 147 volumes by 2.2% on average. Its competing phases and elements may have used any of our builds. Put on one zero, their energies agreed within 0.13 meV per atom in nine of ten, but about one magnetic run in fifty ended in another state."}, "notes": ["The values with spin–orbit coupling rest on a further run, with no atom moved. All the others leave it out. With Pa to Cm we haven't tested the coupling's effect on the formation energy against measurement, and it can differ much between functionals and between programs.", "The hull is built from a list of measured and predicted phases of these elements, in the same method. Most of those were relaxed by a learned potential and then loosely by DFT, which in a few left the potential's cell as it was.", "In our tests the cohesive energies of Th to Cm missed by up to 1 eV per atom.", "A label such as O1 counts that element's sites, in the structure's order.", "Our list of phases has no other structure of this formula, so none was compared.", "Uranium has no stable isotope, so this crystal is radioactive.", "Where empty 5f levels set the gap, that in r²SCAN can be far narrower than a hybrid functional's, and we haven't tested it against measurement.", "With spin–orbit coupling a gap in r²SCAN is usually too narrow, so it needn't be nearer the real one than the gap without."], "caution": "Some of these results are doubtful; see the notes after them.", "values": {"formation_energy_eV_per_atom": -3.234, "energy_above_hull_meV_per_atom": 0, "cohesive_energy_eV_per_atom": 6.12, "band_gap_eV": 2.53, "gap_is_direct": true, "least_direct_gap_eV": 2.53, "density_g_per_cm3": 5.72, "volume_Å3_per_atom": 15.14, "magnetic_order": "none", "formation_energy_with_spin_orbit_eV_per_atom": -3.244, "band_gap_with_spin_orbit_eV": 2.24, "least_direct_gap_with_spin_orbit_eV": 2.24, "dimensions_of_bonding": 3, "is_polar": false, "nearest_neighbours_Å": {"P–O": 1.51, "U–O": 1.79, "U–F": 2.39, "Ba–O": 2.67}, "neighbours": {"Ba": "8 O (7 at 2.67 to 2.94 and 1 at 3.30 Å) and 1 F at 2.82 Å [1 more O at 3.41 Å]", "U": "5 O (2 at 1.79 and 3 at 2.32 to 2.39 Å, the nearest two 175° apart) and 2 F at 2.39 Å", "P": "4 O (1 at 1.51 and 3 at 1.55 Å)", "O1": "1 P at 1.51 Å and 2 Ba at 2.67 and 2.70 Å", "O2": "1 P at 1.55 Å, 1 U at 2.39 Å and 2 Ba at 2.86 and 3.30 Å", "O3 and O4": "1 P at 1.55 Å, 1 U at 2.32 to 2.34 Å and 1 Ba at 2.87 Å", "O5 and O6": "1 U at 1.79 Å and 1 Ba at 2.88 to 2.94 Å", "F": "2 U at 2.39 Å (135° apart) and 1 Ba at 2.82 Å"}, "shortest_distances_of_other_pairs_Å": {"Ba–P": 3.52}, "lowest_mixture_of_other_formulas": [{"formula": "Ba2UO2(PO4)2", "space_group": "P-1", "share_of_atoms": 0.75, "formation_energy_eV_per_atom": -3.11, "structure_is_from": "the Materials Project"}, {"formula": "UO2F2", "space_group": "R-3m", "share_of_atoms": 0.25, "formation_energy_eV_per_atom": -3.473, "structure_is_from": "the Materials Project"}], "energy_above_that_mixture_meV_per_atom": -34}, "measured": ["Measured at 193 K: a = 6.667 Å, b = 8.266 Å, c = 10.795 Å and β = 92.06° (Ling et al., Inorganic Chemistry, 2009; COD 4303655). The relaxed volume is 1.8% larger. In the measured cell, the relaxed fractional coordinates put every atom within 0.06 Å of its measured place.", "Measured: volume 14.86 Å³/atom (193 K, diffraction)."], "structure": {"cell": {"a": 6.679, "b": 8.315, "c": 10.913, "beta": 92.6}, "sites": [["Ba", "4e", 0.1678, 0.2299, 0.4917], ["U", "4e", 0.393, 0.6153, 0.2634], ["P", "4e", 0.0908, 0.5378, 0.7338], ["O", "4e", 0.0464, 0.5371, 0.8686], ["O", "4e", 0.0942, 0.5139, 0.3484], ["O", "4e", 0.1483, 0.7075, 0.6893], ["O", "4e", 0.2607, 0.0829, 0.208], ["O", "4e", 0.3867, 0.5264, 0.1139], ["O", "4e", 0.4225, 0.706, 0.4116], ["F", "4e", 0.4424, 0.1586, 0.8225]], "relaxed_in": "r²SCAN", "before_relaxation": {"source": "a measured one from the Crystallography Open Database", "space_group": "P2_1/c", "cell": {"a": 6.667, "b": 8.266, "c": 10.795, "beta": 92.06}, "sites": [["Ba", "4e", 0.1611, 0.2334, 0.4915], ["U", "4e", 0.3926, 0.619, 0.2628], ["P", "4e", 0.0921, 0.5338, 0.7328], ["O", "4e", 0.0449, 0.5357, 0.8684], ["O", "4e", 0.0903, 0.5195, 0.3495], ["O", "4e", 0.1499, 0.7031, 0.6861], ["O", "4e", 0.2612, 0.089, 0.2093], ["O", "4e", 0.3874, 0.5279, 0.1132], ["O", "4e", 0.4205, 0.7099, 0.4113], ["F", "4e", 0.4408, 0.1542, 0.8255]]}}, "notes_on_the_results": {"notes": ["DFT reaches this structure both by itself and after a learned potential has taken the relaxation's first steps. No distortion of lower symmetry was looked for, except any that an order of spins or orbitals brings, so the crystal may be unstable against one.", "Through its 8 O and 1 F, Ba shares edges with 2 Ba, 2 U and 2 P, and corners with 4 U and 2 P. Through its 5 O and 2 F, U shares edges with 2 Ba, and corners with 4 Ba, 2 U and 3 P. Through its 4 O, P shares edges with 2 Ba, and corners with 2 Ba and 3 U.", "The formation energy is relative to bcc Ba, α-U, black P (measured enthalpies usually start from red P or else from white P, which lies higher), O₂ molecules and F₂ molecules.", "The relaxed crystal is itself among the listed phases, one from the Materials Project, and the Materials Project or the COD lists a sample in its space group.", "No moments survive from a start with parallel spins.", "The band gap is direct, at a point near k = (0.06, 0, −0.4). The conduction bands are as low at Γ, to within 0.01 eV. Here k is in the reciprocal axes of the conventional cell.", "Its band edges weren't searched for again with spin–orbit coupling, so its gap with that may be too wide."]}, "run_times": {"relaxation_and_ground_state": ["The learned potential PET-OMat, first guess at the structure, which DFT may not use (40 atoms): 13 s on 4 vCPUs (Intel Xeon).", "r²SCAN single point, 3 runs (40 atoms): from 17 s (18 k-points, spin-polarised) to 27 s (24 k-points, spin-polarised) on 16 vCPUs (AMD EPYC), summing to 65 s.", "r²SCAN single point (40 atoms, 12 k-points): 25 s on 4 vCPUs (AMD EPYC).", "r²SCAN relaxation, 2 runs (40 atoms): 60 s (12 k-points, 7 steps) and 88 s (18 k-points, 9 steps) on 16 vCPUs (AMD EPYC).", "r²SCAN single point with band energies, 3 runs (40 atoms, 24 k-points): from 20 s (bands at 27 k-points) to 64 s (bands at 70 k-points) on 16 vCPUs (AMD EPYC), summing to 1.8 min.", "r²SCAN+SOC single point with band energies (40 atoms, 12 k-points, bands at 13 k-points): 36 s on 16 vCPUs (AMD EPYC).", "Together these used 97 vCPU-minutes."]}}